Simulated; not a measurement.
{"material": "amorphous Hf₅₀Ta₅₀ oxide", "nominal_atomic_percent": {"Hf": 15.38, "O": 69.23, "Ta": 15.38}, "how_its_cells_were_made": "The learned potential PET-MAD-S 1.6 cooled 6 melts of about 104 atoms (starting temperature 4500 K) at 98 to 99 K/ps, with its pressure corrected to DFT's, to 45% of their starting temperature, and then to 300 K in a few ps. VASP, in r²SCAN+rVV10 without spin, then relaxed each glass's atoms and volume at 0 K. Springs kept the hot anions from pairing. So fast a quench leaves more disorder than a real glass has, and the composition may really crystallise or unmix.", "cell": "Number 5 of 6. One cell's values scatter about the glass's.", "atoms_in_the_cell": {"Hf": 16, "O": 72, "Ta": 16}, "structure": {"method": "A learned potential's quench, last relaxed in r²SCAN+rVV10 by our DFT code.", "cubic_cell_side_angstrom": 10.987, "positions_angstrom": {"Hf": [[6.17, 7.24, 0.13], [2.74, 9.17, 10.83], [6.51, 1.65, 7.98], [6.99, 10.77, 5.36], [4.3, 7.85, 8.19], [2.23, 8.27, 5.53], [5.28, 3.52, 0.77], [2.28, 0.91, 1.91], [10.74, 7.95, 8.6], [7.75, 9.45, 8.27], [7.86, 7.03, 6.45], [2.95, 2.05, 9.94], [3.28, 5.85, 10.64], [3.92, 6.92, 2.62], [0.74, 6.45, 2.43], [0.22, 0.19, 9.39]], "O": [[8.21, 0.7, 6.77], [8.76, 7.67, 8.19], [5.19, 0.01, 4.32], [10.0, 7.67, 10.63], [6.22, 8.0, 7.76], [3.18, 1.26, 3.63], [0.5, 2.17, 10.16], [5.01, 6.53, 9.56], [3.66, 2.09, 0.93], [6.59, 3.13, 10.36], [10.26, 1.24, 4.87], [4.05, 7.76, 0.61], [5.71, 2.55, 2.92], [7.79, 9.13, 6.23], [2.2, 0.48, 8.52], [0.4, 10.65, 2.29], [0.96, 2.35, 2.47], [7.36, 4.08, 1.7], [5.05, 5.51, 1.06], [6.37, 5.69, 6.16], [9.34, 3.11, 3.04], [9.78, 3.65, 5.57], [10.16, 7.82, 2.43], [9.34, 4.15, 10.22], [2.05, 0.27, 10.92], [5.82, 10.76, 7.26], [1.45, 4.91, 10.45], [2.61, 7.41, 9.48], [6.92, 9.48, 3.74], [2.04, 3.16, 8.45], [8.12, 1.42, 1.07], [3.54, 10.17, 1.7], [10.9, 0.96, 7.53], [1.33, 2.64, 5.31], [4.61, 1.4, 8.97], [10.59, 3.45, 7.8], [1.33, 8.27, 1.19], [10.9, 5.81, 8.5], [3.78, 7.01, 6.3], [7.11, 8.9, 10.33], [8.37, 2.57, 8.26], [8.62, 9.46, 1.49], [4.79, 5.72, 3.84], [9.37, 9.42, 4.14], [4.06, 9.61, 9.24], [7.88, 6.94, 4.34], [3.47, 9.44, 6.69], [8.48, 5.19, 7.52], [10.31, 5.32, 1.43], [6.15, 10.7, 1.3], [7.9, 6.83, 1.45], [0.46, 4.94, 3.76], [0.84, 9.29, 9.91], [3.91, 3.91, 10.29], [1.24, 9.91, 4.9], [1.39, 4.97, 6.34], [4.04, 8.6, 3.81], [2.49, 5.86, 1.6], [1.02, 8.02, 7.03], [7.41, 0.28, 9.42], [7.43, 5.77, 10.24], [3.87, 3.67, 4.98], [3.85, 4.59, 7.24], [6.11, 1.88, 5.82], [6.12, 3.66, 7.91], [2.05, 7.11, 3.85], [3.56, 1.52, 6.4], [7.83, 0.97, 3.92], [5.95, 8.04, 2.13], [9.82, 9.85, 8.47], [9.85, 10.7, 10.89], [9.86, 6.72, 5.92]], "Ta": [[10.76, 10.58, 4.05], [2.51, 3.39, 6.64], [5.12, 9.78, 2.79], [3.8, 0.03, 7.66], [9.66, 2.0, 6.74], [10.51, 8.98, 0.78], [4.66, 1.97, 4.52], [8.61, 5.19, 0.8], [0.18, 3.95, 9.58], [7.71, 10.68, 0.25], [7.55, 4.26, 8.89], [0.11, 3.15, 3.91], [4.66, 5.43, 5.7], [10.52, 5.19, 6.68], [7.75, 2.29, 2.65], [8.12, 8.14, 3.01]]}}, "density": {"method": "The volume that VASP's r²SCAN+rVV10 gave after the learned potential's quench.", "known_error": "It was 4% from the measured density (root mean square) in 45 oxide glasses and dense films.", "g_per_cm3": 8.64}, "thermal_conductivity": {"method": "Calculated by the harmonic theory of Allen and Feldman, in r²SCAN+rVV10 without spin, by our plane-wave PAW DFT code. That relaxed the cell's atoms again at its volume, to 0.003 eV/Å, and found its force constants by perturbation theory, at 500 eV and Γ. They were interpolated to 4×4×4 wavevectors, with the long-ranged forces of the Born charges. A mode's diffusivity sums its couplings to the others by the heat flux, and we gave that sum's delta function a Gaussian's standard deviation of 1.1 meV, which is four spacings of the lower half of the modes. The modes have Bose–Einstein statistics, and the structure is frozen at every temperature. Anharmonicity, the long free paths of sound waves, any electrons' heat and a film's interfaces are left out.", "known_error": "It usually reads low, and it failed its check on films. For about 55 bulk oxide glasses at room temperature, it gave a median 0.8 of the measured value, and 0.65 to 1.1 for eight in ten. About a quarter of those were measured as diffusivities, which we multiplied by our own heat capacities. For 19 oxide and nitride films the median was 0.8 too, but that range was 0.5 to 1.6, and it predicted the changes between one laboratory's films no better than assuming none. In–Zn and In–Ga–Zn oxides read 0.45 to 0.75, and no oxide of Hf or Zr could be checked. Other temperatures are nearly unchecked, and the cold values can be much lower still, as Si₃N₄'s was at 100 K.", "at_300_k_w_per_m_k": 0.792, "along_x_y_and_z_at_300_k_w_per_m_k": [0.8, 0.796, 0.78], "by_temperature_w_per_m_k": {"100 K": 0.388, "150 K": 0.535, "200 K": 0.646, "250 K": 0.73, "300 K": 0.792, "400 K": 0.872, "500 K": 0.919, "600 K": 0.947}}, "dielectric_response": {"method": "Perturbation theory in r²SCAN+rVV10 by our DFT code, on a shifted 2×2×2 mesh, with the ions' part from the harmonic modes at Γ. One soft mode can dominate that part in a cell.", "known_error": "These weren't themselves checked against measurements. In 356 oxide cells both constants were a median 2% above those of a method in VASP, whose static constant erred by about 25% against measured oxides. That one was 1.6 to 1.8 times too high for five of nine films with much La or Zr, and only 0.4 to 0.6 of the four highest measured constants, those of Nb₂O₅, SrTa₂O₆, LaLuO₃ and a bismuth borate.", "electronic_dielectric_constant": 4.43, "static_dielectric_constant": 18.8, "mean_born_charges_e": {"Hf": 5.26, "O": -2.48, "Ta": 5.9}}, "run_times": ["r²SCAN+rVV10 relaxation, perturbation theory with a field and Allen–Feldman sums in our DFT code (104 atoms): 782 s on 16 vCPUs (AMD EPYC)."]}